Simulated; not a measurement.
{"formula": "Y2In", "space_group": "Pnma", "property": "plasma frequency and Fermi velocity", "method": {"name": "r²SCAN", "program": "The DFT code and BoltzTraP2 26.3.1", "known_error": "In our tests on 28 metals, its plasma frequencies missed the measured ones by 13% in the median and were mostly too high, most of all in the magnets Fe and FeSn, at 1.7 and 2.6 times the measured."}, "notes": ["BoltzTraP2 interpolated the bands from 715 irreducible k-points. The sums over the Fermi surface are at 300 K, without spin–orbit coupling. The plasma frequency is Drude's, unscreened. All electrons are taken to have one mean free path λ, which isn't calculated. Correlations that make electrons heavier are left out.", "These are the figures of the magnetic order that is given, and can change much with that order."], "caution": "The crystal's structure or ground state is in some doubt; see the notes after the results.", "structure": {"cell": {"a": 6.835, "b": 5.114, "c": 9.91}, "sites": [["Y", "4c", 0.0424, 0.25, 0.2043], ["Y", "4c", 0.1723, 0.25, 0.5659], ["In", "4c", 0.2095, 0.25, 0.8863]], "relaxed_in": "r²SCAN", "starting_structure": "a calculated one from the Open Quantum Materials Database"}, "values": {"plasma_frequency_eV": 1.57, "rms_fermi_velocity_1e5_m_per_s": 1.93, "resistivity_times_mean_free_path_1e-16_ohm_m2": 42.6, "lowest_plasma_frequency_eV": 1.46, "highest_plasma_frequency_eV": 1.69, "resistivity_times_mean_free_path_along_best_axis_1e-16_ohm_m2": 35.7, "resistivity_times_mean_free_path_along_worst_axis_1e-16_ohm_m2": 48.9, "spin_polarisation_of_current_percent": -5}, "ground_state": {"method": "r²SCAN", "program": "dft", "energy_above_hull_meV_per_atom": 9, "magnetic_order": "ferromagnetic"}, "notes_on_the_results": {"notes": ["The plasma frequency is 1.69 eV along b, 1.55 along c and 1.46 along a, with a root mean square of 1.57.", "The resistivity times λ is 35.7 × 10⁻¹⁶ Ω m² along b, 45.7 along c and 48.9 along a, with a harmonic mean of 42.6.", "The mean plasma frequency is 1.08 eV for the majority spin and 1.14 eV for the minority spin, which add in squares. In these sums the two spins have 0.55 and 0.18 states per eV and atom, with root-mean-square velocities of 1.53 and 2.80 × 10⁵ m/s. With one relaxation time, the current's spin polarisation is 5%, in favour of the minority spin.", "The remaining notes are on the crystal's structure and ground state.", "The crystal lies 9 meV per atom above another structure of this formula, a measured one (COD 1539401) in space group P6_3/mmc.", "DFT often gives a metal weak moments that the real one lacks, so this one's may not be real."]}, "run_times": {"this_property": ["r²SCAN single point with band energies, 7 runs (12 atoms, 280 k-points, spin-polarised): from 39 s (bands at 117 k-points) to 80 s (bands at 715 k-points) on 16 vCPUs (AMD EPYC), summing to 7.4 min.", "BoltzTraP2, band interpolation and Boltzmann transport, 4 runs (12 atoms, 17 bands): from 4 s (48 irreducible k-points) to 8 s (715 irreducible k-points) on 4 vCPUs (AMD EPYC), summing to 21 s.", "Together these used 2.0 vCPU-hours."]}}